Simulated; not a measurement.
{"formula": "Ta3C2", "space_group": "P-3m1", "property": "relaxed structure and formation energy", "method": {"name": "r²SCAN", "program": "dft", "known_error": "On alloys and other crystals with few anions or none in our tests, it missed measured formation enthalpies by 0.05 eV per atom and volumes by 1.5% on average. Its competing phases and elements may have used any of our builds. Put on one zero, their energies agreed within 0.13 meV per atom in nine of ten, but about one magnetic run in fifty ended in another state."}, "notes": ["A learned potential took the relaxation's first steps, and DFT finished it. No distortion of lower symmetry was looked for, except any that an order of spins or orbitals brings, so the crystal may be unstable against one.", "The values with spin–orbit coupling rest on a further run, with no atom moved. All the others leave it out.", "The hull is built from a list of measured and predicted phases of these elements, in the same method. Most of those were relaxed by a learned potential and then loosely by DFT, which in a few left the potential's cell as it was.", "In our tests the cohesive energies of 22 transition metals missed by 0.4 eV per atom on average, and a compound carries its elements' errors in proportion.", "The states at the Fermi level are averaged over about 0.1 eV.", "A label such as Ta1 counts that element's sites, in the structure's order.", "The formation energy is relative to bcc Ta and graphite."], "caution": "Some of these results are doubtful; see the notes after them.", "values": {"formation_energy_eV_per_atom": -0.611, "energy_above_hull_meV_per_atom": 99, "cohesive_energy_eV_per_atom": 8.43, "band_gap_eV": 0.0, "states_at_fermi_level_per_eV_per_atom": 0.48, "unenhanced_sommerfeld_coefficient_mJ_per_K2_per_mol_of_atoms": 1.12, "density_g_per_cm3": 14.7, "volume_Å3_per_atom": 12.81, "magnetic_order": "none", "formation_energy_with_spin_orbit_eV_per_atom": -0.616, "band_gap_with_spin_orbit_eV": 0.0, "states_at_fermi_level_with_spin_orbit_per_eV_per_atom": 0.49, "dimensions_of_bonding": 3, "is_polar": false, "nearest_neighbours_Å": {"Ta–C": 2.16}, "neighbours": {"Ta1": "6 C at 2.24 Å and 12 Ta (6 at 3.09 and 6 at 3.13 Å) [TaC₆ octahedron]", "Ta2": "3 C at 2.16 Å and 12 Ta (3 at 3.09, 3 at 3.12 and 6 at 3.13 Å)", "C": "6 Ta (3 at 2.16 and 3 at 2.24 Å)"}, "lowest_mixture_of_other_formulas": [{"formula": "Ta4C3", "space_group": "R-3m", "share_of_atoms": 0.7, "formation_energy_eV_per_atom": -0.715, "structure_is_from": "our own calculations"}, {"formula": "Ta2C", "space_group": "P-3m1", "share_of_atoms": 0.3, "formation_energy_eV_per_atom": -0.698, "structure_is_from": "the Materials Project"}], "energy_above_that_mixture_meV_per_atom": 99}, "structure": {"cell": {"a": 3.131, "c": 7.544}, "sites": [["Ta", "1a", 0, 0, 0], ["Ta", "2d", "1/3", "2/3", 0.3315], ["C", "2d", "1/3", "2/3", 0.8256]], "relaxed_in": "r²SCAN", "before_relaxation": {"source": "a calculated one from the Alexandria database", "space_group": "P-3m1", "cell": {"a": 3.148, "c": 7.563}, "sites": [["Ta", "1a", 0, 0, 0], ["Ta", "2d", "1/3", "2/3", 0.3315], ["C", "2d", "1/3", "2/3", 0.8255]]}}, "notes_on_the_results": {"notes": ["Through its 6 C, Ta1 shares edges with 12 Ta, and corners with 6 Ta (Ta–C–Ta 177°). Through its 3 C, Ta2 shares edges with 3 Ta, and corners with 9 Ta (Ta–C–Ta 93 to 177°).", "Another structure of this formula, one from Alexandria in space group R-3m, lies 96 meV per atom below the crystal. That structure has a formation energy of −0.707 eV per atom and 12.7 Å³ per atom, and is listed with 5 atoms in its primitive cell. On its own mesh of k-points, that structure's gap is zero in r²SCAN.", "No lower state came from starting with parallel or opposed spins."]}, "run_times": {"relaxation_and_ground_state": ["The learned potential PET-MAD, first guess at the structure, which DFT may not use (5 atoms): 13 s on 4 vCPUs (Intel Xeon).", "r²SCAN single point, 10 runs: from 5 s (5 atoms, 144 k-points, spin-polarised) to 15 s (10 atoms, 288 k-points, spin-polarised, light settings) on 4 vCPUs, summing to 80 s.", "r²SCAN single point, 2 runs (10 atoms, 288 k-points, spin-polarised, light settings): 6 to 9 s each on 16 vCPUs (AMD EPYC).", "r²SCAN relaxation (5 atoms, 576 k-points, 6 steps): 10 s on 4 vCPUs (Intel Xeon).", "r²SCAN relaxation (5 atoms, 1,701 k-points, 5 steps): 13 s on 16 vCPUs (Intel Xeon).", "r²SCAN single point with band energies (5 atoms, 882 k-points, bands at 323 k-points): 11 s on 4 vCPUs (AMD EPYC).", "r²SCAN single point with density of states (5 atoms, 324 k-points, 2,592-point k-mesh for the density of states): 7 s on 4 vCPUs (AMD EPYC).", "r²SCAN+SOC single point with density of states (5 atoms, 324 k-points, 2,592-point k-mesh for the density of states): 9 s on 16 vCPUs (AMD EPYC).", "Together these used 18 vCPU-minutes."]}}